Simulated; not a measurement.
{"formula": "NiIr8", "space_group": "I4/mmm", "property": "phonon-limited electrical resistivity", "method": {"name": "Harmonic phonons and their coupling to the electrons by linear response in r²SCAN, without spin–orbit coupling, and then the Boltzmann equation, whose result our own script scales to the converged plasma energy", "program": "dft", "known_error": "In our tests it gave 0.35 to 1.6 times the measured resistivities of 37 compounds, and typically 0.85 times."}, "notes": ["Its metals are perfectly ordered here, and a real alloy of them may not be. The resistivity is the ordered model's. Scattering by disorder is left out, and can far outweigh the phonons', so the disordered alloy's may be many times higher.", "The mesh of phonons stands for a supercell 11 Å wide. The electrons' smearing of 0.4 eV, with which the phonons were calculated, can hide a weak charge-density wave. For the sums over the Fermi surface, the phonons and their coupling were interpolated onto a much denser mesh.", "The resistivity that is given without an axis is the inverse of the conductivity's mean over directions, the mean free path is a mean too, and the plasma energy a root mean square.", "Spin fluctuations are left out, and if they are strong here they would add to the resistivity. Spin–orbit coupling is left out, which may matter with Ir.", "In our tests on 20 superconductors, λ in r²SCAN was typically 1.5 times the value inferred from experiment."], "caution": "Some of these results are doubtful; see the notes after them.", "structure": {"cell": {"a": 8.09, "c": 3.816}, "sites": [["Ni", "2a", 0, 0, 0], ["Ir", "8h", 0.3329, 0.3329, 0], ["Ir", "8i", 0.3329, 0, 0]], "relaxed_in": "r²SCAN", "starting_structure": "a calculated one from the Alexandria database"}, "values": {"resistivity_300K_microohm_cm": 15, "resistivity_by_axis_300K_microohm_cm": {"a": 16, "c": 14}, "resistivity_rise_300K_percent_per_K": 0.36, "resistivity_77K_microohm_cm": 2.3, "resistivity_of_8nm_wire_along_best_of_three_axes_300K_microohm_cm": 21, "current_weighted_mean_free_path_300K_nm": 4.6, "drude_lifetime_300K_fs": 8.6, "electronic_thermal_conductivity_by_wiedemann_franz_300K_W_per_m_K": 49, "plasma_energy_eV": 6.2, "plasma_energy_by_axis_eV": {"a": 6.1, "c": 6.4}, "root_mean_square_fermi_speed_1e6_m_per_s": 0.44, "states_of_both_spins_at_fermi_level_per_eV_per_atom": 1.03, "electron_phonon_coupling_lambda": 0.46, "transport_electron_phonon_coupling": 0.48, "phonon_energy_below_which_half_of_the_transport_coupling_lies_meV": 18, "phonon_energy_below_which_half_of_the_resistivity_at_77K_lies_meV": 17}, "ground_state": {"method": "r²SCAN", "program": "dft", "energy_above_hull_meV_per_atom": 33, "magnetic_order": "none"}, "notes_on_the_results": {"notes": ["In μΩ cm, the resistivity is 1207 times the transport coupling, λ_tr, over the square of the plasma energy in eV, times 0.96 for how fully 300 K excites the phonons, and times 1.02 for the rest: the current favours the states that scatter least, and the bands change within kT of the Fermi level. The rise with temperature and the value at 77 K are by Ziman's formula, which at 77 K lay 10 to 80% above the full Boltzmann equation in our tests.", "The wire is a square one along c, the best of three directions at right angles, whose walls scatter every electron diffusely. Wires in other directions may differ: in our two tests on cubic metals, they gave up to 7% more in NiAl, and about twice as much in ReO₃.", "The mean free path isn't scaled to the converged plasma energy, and its convergence with the mesh for the Fermi surface wasn't checked. With an eighth of the points on the mesh for the Fermi surface, the resistivity comes out within 1%, and the wire's differs by under 1%. The full mesh's density of states is within 3% of the converged one. The phonons' own mesh wasn't refined. The phonons were calculated directly at none of the wavevectors that would double the primitive cell, so an instability there could be missed."]}, "run_times": {"this_property": ["r²SCAN single point, 2 runs (9 atoms): 6 s (81 k-points) and 13 s (648 k-points) on 4 vCPUs (AMD EPYC).", "r²SCAN relaxation (9 atoms, 320 k-points, 4 steps): 15 s on 4 vCPUs (AMD EPYC).", "r²SCAN DFPT electron–phonon coupling with its ground state, Boltzmann resistivity and Eliashberg equations (9 atoms, 9×9×9 k-mesh, 3×3×3 q-mesh, 22×22×22 fine k- and q-mesh): 2.1 h on 60 vCPUs (Intel Xeon).", "Together these used 127 vCPU-hours."]}}